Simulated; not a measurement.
{"formula": "Zr4SnC2Bi", "space_group": "P-6m2", "property": "Mössbauer parameters", "of": {"nucleus": "119Sn"}, "method": {"name": "r²SCAN", "program": "dft", "known_error": "In our tests its isomer shifts missed 27 measured ones by 0.12 mm/s on average, and its splittings were typically a quarter off, and too large for tin(II)."}, "notes": ["The parameters are for atoms at rest. Velocities are for the γ ray of 23.87 keV. The splitting has the sign of eQVzz, for the excited level's tabulated quadrupole moment Q of −132 mb (Stone, IAEA, INDC(NDS)-0833, 2021).", "The isomer shift is against CaSnO₃ or SnO₂, from the density at the nucleus by a straight line that is fitted to the measured shifts of 27 sites. How well it ranks similar crystals hasn't been tested.", "Spin–orbit coupling is left out, which can move the gradients at and beside Sn and Bi. In our tests it moved some heavy elements' by next to nothing, and Bi's in Bi₂Se₃ by over half."], "structure": {"cell": {"a": 3.422, "c": 14.567}, "sites": [["Zr", "2g", 0, 0, 0.3328], ["Zr", "2h", "1/3", "2/3", 0.1652], ["Sn", "1a", 0, 0, 0], ["C", "2i", "2/3", "1/3", 0.2496], ["Bi", "1d", "1/3", "2/3", 0.5]], "relaxed_in": "r²SCAN", "starting_structure": "a calculated one from the Open Quantum Materials Database"}, "values": {"sites": {"Sn": {"isomer_shift_mm_per_s": 2.09, "quadrupole_splitting_mm_per_s": 2.58, "Vzz_1e21_V_per_m2": -31.2, "asymmetry": 0, "Vzz_axis": "along c"}}}, "ground_state": {"method": "r²SCAN", "program": "dft", "energy_above_hull_meV_per_atom": 22, "magnetic_order": "none"}, "notes_on_the_results": {"notes": ["By Löwdin's projections, Sn's valence shell holds 1.47 s and 2.87 p electrons, of which the p orbital along the axis of Vzz holds 1.23 electrons, and the two across it 0.82 each on average. These counts move charge from anions to cations, so they compare only between sites with like neighbours, and to about 0.03 electron. In our tests such counts followed large changes of a gradient, but not always those of about 10%. In a few test crystals an s electron was worth about +3.6 mm/s of shift, and a p electron −0.4."]}, "run_times": {"this_property": ["r²SCAN single point with electric field gradients (8 atoms, 3,456 k-points): 17 s on 16 vCPUs (AMD EPYC).", "r²SCAN single point with electric field gradients (8 atoms, 1,805 k-points): 27 s on 4 vCPUs (AMD EPYC).", "r²SCAN single point (8 atoms, 900 k-points): 28 s on 4 vCPUs (AMD EPYC).", "Together these used 8.2 vCPU-minutes."]}}